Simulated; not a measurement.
{"formula": "PdIn", "space_group": "Pm-3m", "property": "sound speeds, the Debye temperature, and rough estimates of the thermal conductivity", "method": {"name": "Christoffel's equation for sound, starting from the crystal as relaxed in r²SCAN+D3", "program": "dft", "run_in": "r²SCAN+D3", "by_quantity": ["Debye temperature, longitudinal speed of sound, transverse speed of sound: r²SCAN+D3, from the elastic constants"], "in_general": "The elastic constants, from strained cells in the ground state's own method, give the speeds and the Debye temperature. Cahill's model gives the conductivity of a glass, and Slack's formula a rough one for the crystal, with no scattering calculated and the anharmonicity guessed from Poisson's ratio. In our test on 51 measured crystals, with r²SCAN's elastic constants, Slack's was typically off by a factor of 2.6, either way. The ground state's own program gives the stresses. Our own scripts fit the elastic constants to them, and apply the published formulas."}, "values": {"longitudinal_sound_speed_of_a_polycrystal_in_km/s": 4.25, "shear_sound_speed_of_a_polycrystal_in_km/s": 1.89, "Debye_mean_of_the_sound_speeds_in_km/s": 2.08, "highest_sound_speed_in_any_direction_in_km/s": 4.61, "lowest_sound_speed_in_any_direction_in_km/s": 1.28, "acoustic_impedance_of_a_polycrystal_in_MRayl": 45.5, "Debye_temperature_from_the_elastic_constants_in_K": 241, "least_lattice_thermal_conductivity_at_300_K_by_Cahill's_model_in_W/(m_K)": 0.63, "lattice_thermal_conductivity_at_300_K_by_Slack's_formula_in_W/(m_K)": null}, "structure": {"cell": {"a": 3.248}, "sites": [["Pd", "1a", 0, 0, 0], ["In", "1b", 0.5, 0.5, 0.5]], "relaxed_in": "r²SCAN+D3", "starting_structure": "a calculated one from the Materials Project"}, "notes_on_the_results": {"notes": ["Sound, from the elastic constants by the DFT code's r²SCAN+D3: in a polycrystal 4.25 km/s lengthwise and 1.89 in shear, from a bulk modulus of 142 GPa, a shear modulus of 38.3 GPa and a density of 10.72 g/cm³. Its acoustic impedance is 45.5 MRayl.", "The three waves' speeds in km/s are 3.93, 2.45 and 2.45 along a. Over all directions they range from 1.28 to 4.61.", "Debye temperature: 241 K, from a mean speed of 2.08 km/s, which is over the single crystal's directions and weights the slowest waves most.", "Cahill's model gives 0.63 W/(m K) at 300 K for the conductivity that its lattice would have as a glass, which is roughly the least that it could have.", "In r²SCAN+D3 it is a metal, whose electrons carry and scatter heat, so Slack's estimate is left out."]}, "run_times": {"this_calculation": ["r²SCAN+D3 relaxation in a fixed cell for the elastic constants, 2 runs (2 atoms, 25×25×25 k-mesh, 1 step): 16 to 18 s each on 16 vCPUs (Intel Xeon)."]}}